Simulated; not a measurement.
{"material": "bilayer MnGeTe₃", "family": "van der Waals bilayers", "design": {"layer": "MnGeTe3"}, "joint": "bilayer MnGeTe₃", "method": "Two layers in vacuum, at 0 K, with their atoms and lattice relaxed in r²SCAN+rVV10 (PAW, 500 eV, and 700 eV for the lattice). They are also pressed up to 1.2 Å closer and relaxed again, and the lower minimum is kept. Stiffnesses are those between the layers' centres of mass, with each plane of atoms free to move as a whole, and that for shear is the mean of two directions. The parted layers keep the joint's lattice. Where a crystal has two unlike gaps that alternate, only one is calculated. Band gaps are found on a k-mesh, where any spin–orbit shift is r²SCAN's, and any shift to HSE06 is interpolated from a mesh that may be coarser. Energies and forces have no spin–orbit coupling or dipole correction. No other stacking, magnetic order or charge-density wave is sought.", "check_against_measurements": {"summary": "Against the shear modes of few-layer graphene, hBN and 18 stacks of chalcogenides, measured by Raman scattering or pump and probe, the mean shear stiffness was 38% off in a change between two of them, and it met the check's bar only without Bi₂Te₃ (Zhao et al., 2014), which had been set aside beforehand. It was too low in every case, and by 26 to 62% in the tellurides, among them MnBi₂Te₄ (Bartram et al., 2022), the only magnet or ternary, and one crystal's softer direction was threefold off (Froehlicher et al., 2017). Against breathing modes the normal stiffness was too low in 17 of 20 crystals, and most of its error is from Bi₂Te₃ and MnBi₂Te₄, whose measurements others contradict. The gap was 0.15 Å wider on average than 26 bulk crystals' (Crystallography Open Database), or 0.08 Å without the four whose outermost atoms are pnictogens. The work of separation missed its bar, and at 0.19 J/m² off in a change did no better than predicting none.", "properties": {"shear stiffness": {"bar": "met", "least_change_taken_as_resolved": "40%"}, "normal stiffness": {"bar": "missed, with an error in a change of 76% on all 20 crystals, against a bar of 28%, and 104% for predicting no change", "least_change_taken_as_resolved": "80%"}, "gap between the layers": {"bar": "missed, with an error in a change of 0.33 Å, against a bar of 0.15, and 0.64 for predicting no change", "least_change_taken_as_resolved": "0.35 Å"}}, "failed": {"work of separation": "an error in a change of 0.19 J/m², against a bar of 0.10 and 0.19 for predicting no change"}}, "start": "The layers began as they lie in a library's structure of the crystal, which a learned potential had relaxed. The library doesn't list that structure as measured. Their gap began at 3.69 Å. Once relaxed, they were pressed 1.2 Å closer and relaxed again, which led to the same energy, within 0.002 J/m².", "spins": "The spins began parallel. The cell's moment is 16.00 μB.", "k_mesh": [9, 9], "values": {"normal_stiffness_GPa_per_nm": 46.4, "breathing_mode_per_cm": 25.2, "breathing_mode_share_of_rigid_motion": 1.0, "shear_stiffness_GPa_per_nm": 9.3, "shear_modes_per_cm": [11.2, 11.3], "gap_between_outermost_nuclei_angstrom": 3.288, "nearest_atoms": "Te–Te", "nearest_distance_angstrom": 3.97, "work_of_separation_J_per_m2": 0.329, "rigid_pull_angstrom_and_J_per_m2": [[-0.3565, 0.0428], [-0.1765, 0.009], [0.0035, 0.0], [0.1835, 0.0072], [0.3635, 0.0243], [0.5435, 0.0472], [0.7235, 0.0729], [0.9035, 0.0991], [1.0835, 0.1245]], "one_layer_as_it_lies_in_the_joint": {"method": "HSE06 without spin–orbit coupling", "band_gap_eV": 0}, "bilayer": {"method": "HSE06 without spin–orbit coupling", "band_gap_eV": 0}}, "structure_before_relaxing": {"lattice_angstrom": [[6.9215, 0.0, 0.0], [-3.4608, 5.9942, 0.0], [0.0, 0.0, 25.92]], "symbols": ["Mn", "Te", "Te", "Te", "Te", "Te", "Te", "Mn", "Ge", "Ge", "Mn", "Te", "Te", "Te", "Te", "Te", "Te", "Mn", "Ge", "Ge"], "positions_angstrom": [[0.0, 0.0, 9.367], [-0.885, 1.988, 7.594], [-1.296, 5.767, 7.594], [0.885, 2.008, 11.113], [-2.165, 4.224, 11.113], [1.279, 5.757, 11.113], [2.181, 4.233, 7.594], [0.0, 3.996, 9.34], [3.461, 1.998, 8.137], [3.461, 1.998, 10.57], [3.461, 1.998, 16.58], [2.576, 3.986, 14.807], [5.625, 1.77, 14.807], [4.346, 4.006, 18.326], [4.757, 0.228, 18.326], [1.279, 1.761, 18.326], [2.181, 0.237, 14.807], [0.0, 0.0, 16.553], [0.0, 3.996, 15.35], [0.0, 3.996, 17.783]], "layer": [0, 0, 0, 0, 0, 0, 0, 0, 0, 0, 1, 1, 1, 1, 1, 1, 1, 1, 1, 1]}, "structure": {"lattice_angstrom": [[6.8977, 0.0, 0.0], [-3.4488, 5.9736, 0.0], [0.0, 0.0, 25.92]], "symbols": ["Mn", "Te", "Te", "Te", "Te", "Te", "Te", "Mn", "Ge", "Ge", "Mn", "Te", "Te", "Te", "Te", "Te", "Te", "Mn", "Ge", "Ge"], "positions_angstrom": [[0.0, 0.0, 9.52], [-0.937, 1.998, 7.728], [-1.25, 5.786, 7.728], [0.932, 2.018, 11.314], [-2.168, 4.157, 11.314], [1.235, 5.772, 11.314], [2.187, 4.163, 7.728], [0.0, 3.982, 9.495], [3.449, 1.991, 8.331], [3.449, 1.991, 10.733], [3.449, 1.991, 16.422], [2.517, 3.956, 14.602], [5.616, 1.816, 14.602], [4.386, 3.975, 18.189], [4.699, 0.187, 18.189], [1.262, 1.811, 18.189], [2.214, 0.201, 14.602], [0.0, 0.0, 16.396], [0.0, 3.982, 15.183], [0.0, 3.982, 17.585]], "layer": [0, 0, 0, 0, 0, 0, 0, 0, 0, 0, 1, 1, 1, 1, 1, 1, 1, 1, 1, 1]}, "run_times": ["r²SCAN+rVV10 relaxation of the lattice in the DFT code, 2 runs (20 atoms): 270 to 668 s each on 16 vCPUs (AMD EPYC, Intel Xeon).", "r²SCAN+rVV10 relaxation, 3 runs (10 to 20 atoms): 50 to 150 s each on 16 vCPUs (AMD EPYC).", "r²SCAN+rVV10 single points, 66 runs (20 atoms): 24 to 372 s each on 16 vCPUs (AMD EPYC, Intel Xeon).", "r²SCAN+rVV10 band edges, 4 runs (10 to 20 atoms): 33 to 62 s each on 16 vCPUs (AMD EPYC).", "HSE06 band edges, 2 runs (10 to 20 atoms): 353 to 952 s each on 16 vCPUs (AMD EPYC, Intel Xeon)."]}